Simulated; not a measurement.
{"material": "amorphous Si₉₄Mg₆ oxynitride with 73% N", "family": "silicate glasses and oxynitrides", "design": {"base": "Si", "second": "Mg", "second_percent": 6, "third": null, "third_percent": 0, "fourth": null, "fourth_percent": 0, "nitrogen": 73}, "nominal_atomic_percent": {"Mg": 2.48, "N": 42.85, "O": 15.85, "Si": 38.82}, "method": "One cell of this glass, which learned potentials quenched from the melt and DFT then relaxed. One cell's values scatter about the glass's. Springs kept the hot anions from pairing. So fast a quench leaves more disorder than a real glass has, and the composition may really crystallise or unmix. VASP then calculated the cells in r²SCAN+rVV10 at one k-point, without spin. A learned potential proposes how the ions follow a strain or a field, and directions in which it slides are pinned. That can leave one cell's modulus a fifth too high. The moduli are Voigt's averages, an upper bound. Neighbours are counted within 1.32 times the cation's usual distance to its three nearest anions, and their means are over the cations. The mean bond length averages each kind of bond's median. The formation energy is from the elements' crystals and molecules, with no correction. The electrons' responses are plain r²SCAN's. The spectrum is of independent electrons on a finer mesh, with the empty bands raised by HSE06's shift. Tauc's line is fitted where α is 30,000 to 200,000 per cm, and no gap is given where it ends well below the cells' lowest transitions. The index is at 633 nm, from ε∞ in a finite field, with that spectrum's dispersion.", "check_against_measurements": {"summary": "Against measurements on dense films and bulk glasses of oxides and oxynitrides, this method's mean error, and its root-mean-square error in a change, were: density 1% low and 5% (45 cases); Young's modulus 18% low and 21% (29 cases); index 1% high and 3% (34 cases); dielectric constant κ 3% low and 37% (76 cases); Tauc gap 13% low and 23% (31 cases, and 1 with no value). Over amorphous materials of all sorts, they were 1% high and 2% for 50 bond lengths, and 1% high and 13% for 53 coordination numbers. No formation energy or thermal conductivity was compared.", "properties": {"density": {"bar": "met", "least_change_taken_as_resolved": "12%"}, "Young's modulus": {"bar": "missed, with an error in a change of 21% (23% among films), against a bar of 11% and 64% for predicting no change", "least_change_taken_as_resolved": "26%"}, "refractive index": {"bar": "missed, with an error in a change of 4.1% among films, against a bar of 3.5% and 19% for predicting no change", "least_change_taken_as_resolved": "7%"}, "dielectric constant κ": {"bar": "missed, with an error in a change of 37% (45% among films), against a bar of 15% and 90% for predicting no change", "least_change_taken_as_resolved": "45%"}, "Tauc gap": {"bar": "missed, with an error in a change of 23%, against a bar of 9% and 39% for predicting no change", "least_change_taken_as_resolved": "26%"}, "mean bond length": {"bar": "missed, with an error in a change of 2.7% among films, against a bar of 2% and 22% for predicting no change", "least_change_taken_as_resolved": "4%"}, "mean coordination number": {"bar": "missed, with an error in a change of 13% (15% among films), against a bar of 10% and 69% for predicting no change", "least_change_taken_as_resolved": "17%"}}}, "atoms_in_the_cell": {"Mg": 3, "N": 42, "O": 16, "Si": 38}, "density_g_per_cm3": 2.916, "youngs_modulus_gpa": 217.256, "mean_coordination": 4.049, "mean_bond_length_angstrom": 1.75, "formation_energy_ev_per_atom": -1.532, "static_dielectric_constant": 7.692, "refractive_index": 1.897, "tauc_gap_ev": 4.975, "bulk_modulus_gpa": 145.204, "shear_modulus_gpa": 86.859, "electronic_dielectric_constant": 3.513, "hse06_gap_between_levels_at_gamma_ev": 4.612, "failures": [], "structure_from_the_learned_potential": {"cubic_cell_side_angstrom": 10.422, "positions_angstrom": {"Mg": [[0.115, 6.102, 9.087], [8.337, 10.193, 2.982], [5.79, 0.229, 7.261]], "N": [[1.074, 7.879, 2.92], [4.769, 6.041, 0.761], [1.991, 8.381, 6.724], [10.37, 4.144, 0.476], [0.286, 6.723, 5.245], [3.701, 8.377, 1.2], [2.801, 4.144, 1.971], [2.348, 0.828, 0.589], [6.12, 7.834, 2.666], [7.599, 4.765, 0.867], [9.291, 10.142, 9.401], [4.269, 2.512, 6.043], [5.746, 6.708, 7.794], [5.858, 7.593, 5.049], [9.016, 3.24, 2.857], [6.728, 2.979, 4.709], [3.364, 7.369, 9.121], [7.916, 5.747, 4.387], [6.537, 0.511, 9.244], [4.456, 9.249, 7.878], [8.682, 8.391, 3.957], [10.099, 9.958, 6.759], [10.285, 4.012, 5.08], [6.995, 1.268, 2.635], [5.529, 4.881, 3.094], [9.118, 1.368, 4.548], [6.003, 8.307, 10.155], [3.127, 4.151, 4.395], [1.568, 9.781, 8.8], [5.096, 0.237, 1.113], [1.606, 6.314, 0.648], [4.107, 4.436, 7.825], [3.405, 6.204, 5.952], [5.617, 4.984, 5.964], [10.144, 0.103, 1.734], [8.441, 2.441, 9.686], [1.28, 2.103, 3.142], [1.953, 3.419, 6.983], [0.912, 9.549, 4.555], [9.965, 5.735, 2.577], [5.73, 3.103, 0.777], [4.374, 2.004, 3.209]], "O": [[10.138, 2.09, 6.845], [3.644, 6.684, 3.27], [9.842, 7.954, 0.751], [2.507, 10.267, 2.6], [1.527, 5.823, 7.668], [2.224, 4.197, 9.699], [3.133, 1.534, 8.466], [10.081, 7.739, 8.409], [7.94, 0.948, 7.227], [5.793, 0.461, 5.32], [2.202, 0.719, 6.173], [3.646, 8.902, 4.193], [10.068, 4.184, 8.196], [7.766, 9.654, 1.044], [6.689, 4.172, 8.743], [0.655, 1.953, 9.347]], "Si": [[5.382, 7.629, 1.156], [10.334, 8.166, 4.265], [0.385, 7.011, 1.712], [2.522, 4.55, 8.166], [3.52, 10.096, 1.204], [5.037, 7.923, 8.766], [5.677, 4.992, 7.828], [3.2, 6.963, 0.318], [5.047, 6.687, 6.206], [1.671, 4.576, 0.76], [2.155, 8.988, 3.563], [9.359, 9.559, 0.593], [9.732, 5.528, 4.37], [10.314, 9.291, 8.34], [1.197, 0.795, 1.938], [1.922, 0.934, 9.382], [5.55, 1.719, 1.911], [7.82, 2.249, 3.649], [4.757, 7.808, 3.763], [1.262, 9.819, 6.151], [9.116, 4.493, 1.696], [7.311, 7.395, 4.016], [7.111, 3.45, 10.166], [1.797, 6.763, 6.268], [0.272, 3.569, 6.712], [6.365, 9.951, 0.133], [6.552, 4.646, 4.529], [2.852, 8.755, 8.168], [5.863, 4.751, 1.418], [9.235, 0.909, 6.227], [9.997, 3.118, 9.539], [5.283, 1.866, 4.798], [8.101, 0.891, 8.915], [2.935, 1.96, 6.899], [3.889, 4.303, 5.971], [2.861, 2.887, 3.23], [10.232, 2.647, 3.925], [3.775, 5.1, 3.134]]}}, "structure_relaxed_by_dft": {"cubic_cell_side_angstrom": 10.416, "positions_angstrom": {"Mg": [[0.117, 6.099, 9.055], [8.329, 10.186, 2.969], [5.8, 0.237, 7.257]], "N": [[1.079, 7.872, 2.911], [4.764, 6.036, 0.757], [1.99, 8.38, 6.714], [10.369, 4.118, 0.493], [0.285, 6.725, 5.23], [3.693, 8.364, 1.204], [2.793, 4.146, 1.977], [2.344, 0.83, 0.592], [6.118, 7.838, 2.666], [7.595, 4.751, 0.871], [9.28, 10.139, 9.396], [4.275, 2.509, 6.047], [5.775, 6.701, 7.798], [5.859, 7.591, 5.05], [9.007, 3.241, 2.866], [6.72, 2.972, 4.71], [3.371, 7.365, 9.109], [7.91, 5.745, 4.387], [6.528, 0.525, 9.243], [4.467, 9.233, 7.853], [8.675, 8.394, 3.953], [10.094, 9.954, 6.752], [10.283, 4.016, 5.08], [6.995, 1.274, 2.614], [5.53, 4.883, 3.093], [9.112, 1.37, 4.546], [5.999, 8.31, 10.149], [3.129, 4.154, 4.401], [1.564, 9.769, 8.796], [5.088, 0.229, 1.119], [1.595, 6.307, 0.636], [4.116, 4.43, 7.834], [3.41, 6.205, 5.943], [5.623, 4.984, 5.969], [10.132, 0.1, 1.743], [8.441, 2.44, 9.682], [1.279, 2.103, 3.146], [1.963, 3.422, 6.98], [0.914, 9.55, 4.546], [9.951, 5.735, 2.574], [5.716, 3.095, 0.776], [4.374, 1.999, 3.215]], "O": [[10.135, 2.095, 6.84], [3.65, 6.688, 3.269], [9.835, 7.953, 0.756], [2.499, 10.259, 2.596], [1.529, 5.822, 7.652], [2.213, 4.196, 9.692], [3.138, 1.526, 8.471], [10.04, 7.73, 8.391], [7.932, 0.946, 7.221], [5.8, 0.449, 5.316], [2.195, 0.728, 6.177], [3.646, 8.906, 4.199], [10.066, 4.188, 8.194], [7.757, 9.649, 1.047], [6.697, 4.159, 8.735], [0.655, 1.95, 9.328]], "Si": [[5.382, 7.627, 1.154], [10.328, 8.171, 4.255], [0.384, 7.004, 1.71], [2.532, 4.554, 8.166], [3.515, 10.085, 1.201], [5.049, 7.916, 8.758], [5.685, 4.984, 7.82], [3.196, 6.953, 0.311], [5.051, 6.689, 6.212], [1.665, 4.57, 0.761], [2.156, 8.978, 3.557], [9.351, 9.556, 0.595], [9.717, 5.529, 4.366], [10.298, 9.281, 8.334], [1.191, 0.798, 1.941], [1.918, 0.928, 9.38], [5.538, 1.716, 1.909], [7.811, 2.244, 3.648], [4.761, 7.816, 3.768], [1.261, 9.818, 6.14], [9.108, 4.486, 1.699], [7.308, 7.398, 4.016], [7.103, 3.432, 10.162], [1.802, 6.764, 6.246], [0.277, 3.573, 6.709], [6.358, 9.948, 0.134], [6.549, 4.641, 4.524], [2.856, 8.749, 8.153], [5.855, 4.747, 1.415], [9.232, 0.908, 6.224], [9.995, 3.115, 9.538], [5.281, 1.858, 4.799], [8.094, 0.893, 8.912], [2.944, 1.96, 6.906], [3.887, 4.301, 5.975], [2.864, 2.887, 3.236], [10.224, 2.648, 3.928], [3.772, 5.102, 3.137]]}}, "run_times": ["melt and quench on the learned potential PET-MAD-S 1.6 (with VASP's single points, to correct its pressure), 6 runs (99 to 102 atoms): 6,248 to 6,524 s each on 4 vCPUs (AMD EPYC).", "r²SCAN+rVV10 relaxation in VASP, 6 runs (99 to 102 atoms): 170 to 703 s each on 16 vCPUs (AMD EPYC, Intel Xeon).", "r²SCAN response to a field in VASP, 4 runs (99 to 102 atoms): 433 to 701 s each on 16 vCPUs (AMD EPYC, Intel Xeon).", "r²SCAN+rVV10 force constants in VASP, 4 runs (99 to 102 atoms): 427 to 550 s each on 16 vCPUs (AMD EPYC).", "r²SCAN+rVV10 elastic constants in VASP, 6 runs (99 to 102 atoms): 523 to 985 s each on 16 vCPUs (AMD EPYC, Intel Xeon).", "HSE06 levels in VASP, 4 runs (99 to 102 atoms): 69 to 113 s each on 16 vCPUs (AMD EPYC).", "r²SCAN optical spectrum in VASP, 4 runs (99 to 102 atoms): 324 to 597 s each on 16 vCPUs (AMD EPYC, Intel Xeon)."]}